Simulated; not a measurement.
{"formula": "BaCaCrF7", "space_group": "P2/c", "property": "lattice thermal conductivity", "of": {"temperature_K": 300}, "method": {"name": "the phonons' Boltzmann equation with three-phonon, four-phonon and isotope scattering but none by spins, and wave-like tunnelling between branches, on forces from r²SCAN+U", "program": "The DFT code, phono3py 4.13 and FourPhonon 1.3, with our own scripts for the force constants", "known_error": "In our test of r²SCAN near 300 K on 7 crystals with such strongly damped phonons, it was typically a factor of 1.4 from the measured value, and mostly too low. None of those was a metal or a magnet, or held hydrogen."}, "notes": ["The crystal is taken as perfectly ordered, and any mixing of its elements on one kind of site, as in a solid solution, would usually lower the conductivity, and greatly if their masses differ widely.", "The conductivity is a mean over directions, for the perfect lattice as it is at 0 K, whether or not that survives to this temperature.", "The force constants were fitted to the forces in 70 randomly displaced supercells, with Born charges found by perturbation theory with PBEsol+U, on the crystal as relaxed in that, with a U of 2.8 eV on Cr.", "The forces are those of the ferromagnetic state that was calculated, at 0 K. Heat that the spins carry is left out, and so is their scattering of phonons. That scattering would lower the lattice's part, above all where the spins are disordered. In our test at 300 K, MnF₂, MnO and MnTe, and NiO and Fe₂O₃ with a U, came out at 0.7 to 1.4 times their measured conductivities, but Cr₂O₃ at 3.4 times.", "The strongest bonds set the cubic forces' share, which says little of a loosely held atom.", "The carriers' medians are weighted by the heat that each mode carries, and that of the free path needn't be the product of the other two. These medians follow whichever modes still carry the heat, so more scattering can raise them.", "Branches are counted from the lowest at each wavevector.", "The phonons' mesh has 147 wavevectors, and a listed mode's share of the heat is that of all its equivalent wavevectors together. The modes nearest Γ also stand for the longer waves that the mesh misses, so their shares, and those of the lowest frequencies, depend on the mesh.", "Tunnelling between branches is in the conductivity, and is left out of the shares of the heat and of the medians.", "The heat capacity and the diffusivity too are the vibrations' alone.", "Wavevectors q are in the reciprocal axes of the conventional cell.", "The remaining notes are on the crystal's structure and ground state.", "In our tests on five chlorides and bromides, the gap in r²SCAN with a U was up to 1.5 eV too narrow. We have tested no fluoride, whose gap may be several eV too narrow.", "r²SCAN+U can choose the wrong magnetic order, or give one to a crystal that really has none."], "caution": "Some of these results are doubtful; see the notes after them.", "structure": {"cell": {"a": 5.409, "b": 5.429, "c": 19.609, "beta": 103.84}, "sites": [["Ba", "4g", 0.1825, 0.2413, 0.4316], ["Ca", "2e", 0, 0.6746, 0.25], ["Ca", "2f", 0.5, 0.2062, 0.25], ["Cr", "4g", 0.3159, 0.2238, 0.6195], ["F", "4g", 0.0055, 0.2845, 0.9436], ["F", "4g", 0.1487, 0.0235, 0.6774], ["F", "4g", 0.2352, 0.3699, 0.3093], ["F", "4g", 0.2502, 0.4973, 0.675], ["F", "4g", 0.3417, 0.0563, 0.0632], ["F", "4g", 0.3733, 0.1307, 0.8155], ["F", "4g", 0.4683, 0.4091, 0.5605]], "relaxed_in": "r²SCAN+U (U = 1 eV on Cr)", "starting_structure": "a calculated one from the Materials Project"}, "values": {"conductivity_W_per_m_K": 1.3, "conductivity_by_axis_W_per_m_K": {"a": 1.4, "b": 1.3, "c": 1.2}, "principal_conductivities_W_per_m_K": [1.1, 1.3, 1.4], "isotopically_pure_conductivity_W_per_m_K": 1.3, "conductivity_in_100_nm_grains_W_per_m_K": 1.2, "conductivity_by_axis_within_one_100_nm_grain_W_per_m_K": {"a": 1.3, "b": 1.2, "c": 1.0}, "frequency_below_which_heat_is_carried_in_100_nm_grains_cm-1": {"50%": 51, "90%": 250}, "percent_of_heat_by_the_lowest_three_branches_in_100_nm_grains": 45, "lattice_thermal_diffusivity_mm2_per_s": 0.52, "isochoric_heat_capacity_MJ_per_m3_K": 2.52, "heat_carriers": {"median_free_path_nm": 9.3, "median_speed_km_per_s": 2.1, "median_lifetime_ps": 3.8, "percent_of_heat_capacity_that_carries_half_the_heat": 0.66}, "frequency_below_which_heat_is_carried_cm-1": {"50%": 45, "90%": 209}, "percent_of_heat_by_frequency_cm-1": {"0 to 50": 56, "50 to 100": 26, "100 to 150": 5, "150 to 200": 2, "200 to 250": 2, "250 to 300": 1, "300 to 350": 2, "350 to 400": 2, "over 400": 4}, "percent_of_heat_by_branch": {"1": 21, "2": 16, "3": 11, "4": 5, "5": 13, "6": 3, "7 to 120": 30}, "modes_that_carry_the_most_heat": [{"branch": 5, "at": "q = (0, 0, 1/3)", "equivalent_wavevectors": 2, "frequency_cm-1": 32, "speed_km_per_s": 5.2, "lifetime_ps": 11, "percent_of_heat": 4.2}, {"branch": 3, "at": "q = (0, 1/7, 0)", "equivalent_wavevectors": 2, "frequency_cm-1": 39, "speed_km_per_s": 3.9, "lifetime_ps": 8.3, "percent_of_heat": 3.1}, {"branch": 5, "at": "q = (1/7, 0, −1/3)", "equivalent_wavevectors": 2, "frequency_cm-1": 44, "speed_km_per_s": 4.0, "lifetime_ps": 7.6, "percent_of_heat": 2.9}, {"branch": 1, "at": "q = (1/7, 0, 0)", "equivalent_wavevectors": 2, "frequency_cm-1": 22, "speed_km_per_s": 2.6, "lifetime_ps": 18, "percent_of_heat": 2.9}, {"branch": 5, "at": "q = (0, 1/7, 1/3)", "equivalent_wavevectors": 4, "frequency_cm-1": 47, "speed_km_per_s": 3.5, "lifetime_ps": 5.1, "percent_of_heat": 2.4}, {"branch": 2, "at": "q = (0, 1/7, 1/3)", "equivalent_wavevectors": 4, "frequency_cm-1": 30, "speed_km_per_s": 2.7, "lifetime_ps": 8.6, "percent_of_heat": 2.4}, {"branch": 1, "at": "q = (0, 1/7, 1/3)", "equivalent_wavevectors": 4, "frequency_cm-1": 27, "speed_km_per_s": 2.6, "lifetime_ps": 8.7, "percent_of_heat": 2.3}, {"branch": 1, "at": "q = (1/7, 0, −1/3)", "equivalent_wavevectors": 2, "frequency_cm-1": 24, "speed_km_per_s": 2.6, "lifetime_ps": 13, "percent_of_heat": 2.1}], "heat_capacity_weighted_anharmonic_linewidth_percent_of_frequency": 4.1, "cubic_forces_at_classical_thermal_displacements_percent_of_harmonic": 19, "four_phonon_percent_of_heat_carrying_phonons_scattering": 13, "tunnelling_percent_of_conductivity": 31}, "ground_state": {"method": "r²SCAN+U", "program": "dft", "energy_above_hull_meV_per_atom": 2, "magnetic_order": "ferromagnetic", "kind_of_order_is_decided_in_this_method": false}, "notes_on_the_results": {"notes": ["The direction of the lowest principal value lies 5° from the normal to a and b.", "The conductivity would be 12% higher without four-phonon scattering, and unchanged in the relaxation-time approximation.", "Our own correction for the longest sound waves, which phono3py's mesh samples poorly, gives 12% of the conductivity.", "The grains' walls are taken to scatter every phonon. The conductivity in grains includes 0.41 W/(m K) of tunnelling, which was calculated again with the walls' scattering added to the modes' widths. The values by axis within one grain include tunnelling.", "Tunnelling isn't calculated again for the mean values without four-phonon scattering and with one isotope of each element, but is held at 0.41 W/(m K).", "By the fitted force constants, the lowest optical mode at Γ is 38 cm⁻¹, moving the atoms mostly along b, with 47% of its kinetic energy on F, 20% on Ba, 17% on Cr and 16% on Ca; and the lowest mode of the waves that double the cell, at q = (0, 0, 1/2), is 17 cm⁻¹, with 41% of its kinetic energy on F, 31% on Ba, 15% on Cr and 12% on Ca. Under 40 cm⁻¹ the fit can be off by tens of cm⁻¹, and can hide a weak instability. A mode can be low because its atoms are heavy, so these shares needn't show which atom is held most loosely.", "At 300 K its phonons are strongly damped. Heat then also shifts their frequencies, which is left out, and can change the value by a third or more.", "A separate calculation of its harmonic spectrum, by frozen waves, found no imaginary mode at its own wavevectors.", "The remaining notes are on the crystal's structure and ground state.", "The magnetic order is undecided, since the lowest states are too close to rank with confidence.", "The gap depends on the order: in r²SCAN+U and on the same k-points, another state, with opposed spins and no net moment, has a gap that is 0.07 eV wider."]}, "run_times": {"this_property": ["Drawing of randomly displaced supercells: 5 s on 4 vCPUs (AMD EPYC).", "r²SCAN+U single point, 74 runs (spin-polarised): from 24 s (120 atoms, 2 k-points) to 2.9 min (200 atoms, 3 k-points) on 16 vCPUs, summing to 70 min.", "PBEsol+U single point (40 atoms, 18 k-points, spin-polarised): 38 s on 4 vCPUs (AMD EPYC).", "PBEsol+U single point (40 atoms, 72 k-points, spin-polarised): 89 s on 16 vCPUs (Intel Xeon).", "PBEsol+U relaxation (40 atoms, 18 k-points, spin-polarised, 5 steps): 23 s on 16 vCPUs (AMD EPYC).", "PBEsol+U single point with band energies, 3 runs (40 atoms, 72 k-points, spin-polarised): from 43 s (bands at 22 k-points) to 71 s (bands at 52 k-points) on 16 vCPUs (AMD EPYC), summing to 2.8 min.", "PBEsol+U DFPT permittivity and Born charges with their ground state (40 atoms, 18 k-points, further k-points of its own for the field's response, spin-polarised): 1.7 min on 16 vCPUs (AMD EPYC).", "phono3py and FourPhonon, phonon Boltzmann transport with three-phonon scattering and randomly sampled four-phonon processes, after a fit of force constants to given forces (40 atoms, 147 three-phonon q-points): 25 min on 16 vCPUs (AMD EPYC).", "Together these used 27 vCPU-hours."]}}